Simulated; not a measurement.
{"material": "HfO2 with Sc on 6.25% of the cation sites and compensating vacancies on 1.56% of the O sites, as a (111) film at -3% biaxial strain", "series": ["Fluorite oxides with 2 Sc on cation sites and 1 anion vacancy, in a cell of 32 formula units, as a (111) film at -3% strain: the host changes", "HfO2 with 2 X on cation sites and 1 anion vacancy, in a cell of 32 formula units, as a (111) film at -3% strain: the element X changes", "HfO2 with 2 Sc on cation sites and 1 anion vacancy, in a cell of 32 formula units, as a (111) film: the strain changes"], "method": "Plane-wave PAW DFT in our DFT code, with static nuclei, in a neutral periodic cell of 32 formula units, Hf30Sc2O63. Structures were searched with the learned potential PET-MAD, which also proposed the steps, and relaxed on r²SCAN+rVV10's forces at the k-point (¼, ¼, ¼). Values in r²SCAN, PBEsol and LDA are each relaxed again in that functional, on its own lattice, and HSE06's are single points on the r²SCAN+rVV10 structures. Energies, gaps and charges are taken on four k-points that include Γ, after a search for lower electronic states, which also tries spin in the main method, and in the others if the gap is narrow. A gap is between the last filled and the first empty level there, a defect's included. The smooth cutoff is centred at 570 eV, or 510 eV in HSE06. The film is a bulk cell with no surfaces, whose plane is held at this strain from the same composition's stress-free polar phase (positive is tensile). It can stretch and shear out of that plane. The polar phase's long axis is a, its polar and spacer layers alternate along b, and its polar axis is c. Space groups are those of the pure oxides. The starting state was tested for a plateau by relaxing its atoms further, towards 0.001 eV/Å, and then its cell if they moved, and any fall of over 0.5 meV per formula unit was kept. The reversed states and any minimum on a route weren't tested so. The cations are in one fixed quasi-random arrangement. Coordinations are Hoppe's effective ones, with their weighted bond lengths. The dopants' and vacancies' sites aren't searched again in the reversed state, so it can differ in energy. Uniform reversal is a climbing elastic band on which the rows of anions along c are held in step, as is the ions' net shift along a and b. The atoms are otherwise free. A barrier is its top over the starting state. That top wasn't tested for a second unstable direction, so a lower way may lie beside it. The polarisation is half the charge that a reversal moves along c, by Berry phases. Those phases, and the images' and the reversed state's energies, are at (¼, ¼, ¼). The steepest slope is the field along c at which the band's own path would run downhill throughout. Nothing is relaxed in a field, so it only estimates the intrinsic coercive field. Real films switch by nuclei and moving walls, at lower fields. The free path holds no atoms, and its barrier depends on the cell's size. It was searched with PET-MAD, on which its way between the saddles rests. The other methods have only the saddle that is highest in the main one.", "known_errors": ["The checks against measurements give mean differences, for r²SCAN+rVV10 unless another method is named. Our marks were set beforehand. A value's is in brackets, and changes between compositions or stresses have to be within 50% of their size, with 80% going the right way.", "The polarisation by the tetragonal route, against spontaneous ones inferred from Y-doped HfO2 films: 12% off on 3 values (mark 20%). This met our marks.", "That polarisation, against √3 times the remanent one of (111) HfO2 films with Ce, Y or Zr: 2.1 times as large on 5 values (mark 20%); the changes are 46% off; 2 of 2 go the right way. This missed our marks. A remanent value counts only the part of a film that is polar and switches.", "The steepest slope of a uniform reversal's energy against its polarisation, on the route where it's least, against the coercive fields along c of (111) HfO2 films with Ce, Y or Zr: 7.7 times as large on 5 values (mark 50%). This missed our marks. Films switch by nuclei and moving walls.", "Barriers have no measured values. Other dopants weren't checked, nor the effects of vacancies or strain.", "VASP's r²SCAN+rVV10 differs by 4% on 22 barriers (of 74 meV per formula unit on average).", "In undoped crystals, on 24 barriers (of 106 meV per formula unit on average), the differences from the RPA are 5% for r²SCAN+rVV10, 7% for r²SCAN, 5% for PBEsol, 9% for LDA and 12% for HSE06.", "The free path is searched twice, the second time harder, and the lower sound one is kept. ", "Our DFT code warns that the Berry phases' mesh is coarse, but 2×2×4 k-points changed 15 polarisations by 0.3% at most.", "Another quasi-random arrangement of the dopants changed 48 uniform barriers by 11% on average, and 37 meV per formula unit at most."], "doubts": ["Some of these results are doubtful; see the notes after them."], "starting_state": {"r²SCAN+rVV10": {"a_b_c_A": [5.153, 4.963, 5.017], "angles_deg": [87.6, 87.8, 88.0], "volume_per_cation_site_A3": 32.01, "by_element": {"Sc": {"coordination": 6.3, "bond_A": 2.112, "bader_charge_e": 2.1}, "Hf": {"coordination": 6.7, "bond_A": 2.106, "bader_charge_e": 2.72}, "O": {"coordination": 3.4, "bond_A": 2.105, "bader_charge_e": -1.36}}, "mean_anion_shifts_from_fluorite_A": {"tetragonal_along_a": 0.331, "polar_along_c": 0.287, "antipolar_along_c": 0.284}, "mean_stress_in_the_plane_GPa": -13.5}, "gap_eV": {"r²SCAN+rVV10": 3.82, "HSE06": 4.97}}, "uniform_reversal": {"by the tetragonal structure": {"motion": "The threefold oxygens go back through their fluorite sites, and the same layers end polar.", "barrier_meV_per_formula_unit": {"r²SCAN+rVV10": 38.7, "r²SCAN": 35.0, "PBEsol": 34.4, "LDA": 35.5, "HSE06": 24.6}, "HSE06_along_the_band": {"about": "The r²SCAN+rVV10 top is image 4, where the start is 0. HSE06 was run on each inner image whose r²SCAN+rVV10 energy over the start is positive and exceeds 80% of HSE06's at that top, and its highest counts as its top. Its own path wasn't relaxed.", "energy_by_image_meV_per_formula_unit": {"2": 13.0, "3": 22.5, "4": 24.6, "5": 9.8, "9": 15.6, "10": 10.2}}, "polarisation_uC_per_cm2": {"r²SCAN+rVV10": 54.6, "r²SCAN": 52.9, "PBEsol": 54.8, "LDA": 56.7}, "steepest_slope_as_a_field_there_and_back_MV_per_cm": {"r²SCAN+rVV10": [11.2, 9.2], "r²SCAN": [10.3, 12.3], "PBEsol": [10.6, 8.4], "LDA": [10.9, 8.9]}, "reversed_state's_energy_meV_per_formula_unit": {"r²SCAN+rVV10": 0.7, "r²SCAN": 0.6, "PBEsol": 0.4, "LDA": 0.2}, "r²SCAN+rVV10": {"band": "It began as a straight one by the undistorted tetragonal structure, since a band by way of the relaxed tetragonal minimum was higher.", "polarisation_normal_to_the_film_uC_per_cm2": 32.9, "anions'_mean_travel_against_the_cations_A": 0.566, "effective_charge_of_an_anion_over_that_travel_e": -1.96, "images": {"charge_switched_uC_per_cm2": [0.0, 6.3, 13.3, 20.3, 27.5, 41.6, 53.1, 60.1, 72.5, 84.2, 94.3, 102.2, 109.2], "energy_meV_per_formula_unit": [0.0, 6.9, 22.2, 34.6, 38.9, 26.7, 10.0, 8.0, 19.1, 30.5, 21.5, 7.2, 0.7], "largest_force_left_eV_per_A": 0.07}}, "top": {"r²SCAN+rVV10": {"a_b_c_A": [5.184, 5.005, 5.044], "angles_deg": [86.9, 87.2, 87.2], "volume_per_cation_site_A3": 32.6, "by_element": {"Sc": {"coordination": 5.9, "bond_A": 2.109, "bader_charge_e": 2.11}, "Hf": {"coordination": 6.4, "bond_A": 2.106, "bader_charge_e": 2.73}, "O": {"coordination": 3.3, "bond_A": 2.107, "bader_charge_e": -1.36}}, "mean_anion_shifts_from_fluorite_A": {"tetragonal_along_a": 0.288, "polar_along_c": 0.138, "antipolar_along_c": 0.116}, "mean_stress_in_the_plane_GPa": -8.7}, "gap_eV": {"r²SCAN+rVV10": 4.28, "HSE06": 5.42}}}, "with the layers changing roles": {"motion": "The spacer layers turn polar as the polar ones turn into spacers. Halfway is the Pbcn structure, or the tetragonal one where the antipolar shift vanishes.", "barrier_meV_per_formula_unit": {"r²SCAN+rVV10": 53.9, "r²SCAN": 49.7, "PBEsol": 49.5, "LDA": 51.8, "HSE06": 41.2}, "polarisation_uC_per_cm2": {"r²SCAN+rVV10": 56.5, "r²SCAN": 54.7, "PBEsol": 56.8, "LDA": 59.2}, "steepest_slope_as_a_field_there_and_back_MV_per_cm": {"r²SCAN+rVV10": [12.0, 10.7], "r²SCAN": [13.5, 9.8], "PBEsol": [12.9, 9.4], "LDA": [13.3, 10.1]}, "reversed_state's_energy_meV_per_formula_unit": {"r²SCAN+rVV10": 17.3, "r²SCAN": 18.0, "PBEsol": 18.8, "LDA": 19.8}, "antipolar_shift_near_halfway_A": {"r²SCAN+rVV10": -0.02, "r²SCAN": -0.02, "PBEsol": -0.02, "LDA": -0.01}, "r²SCAN+rVV10": {"polarisation_normal_to_the_film_uC_per_cm2": 34.0, "anions'_mean_travel_against_the_cations_A": 0.585, "effective_charge_of_an_anion_over_that_travel_e": -1.96, "images": {"charge_switched_uC_per_cm2": [0.0, 10.6, 22.0, 33.9, 44.5, 52.0, 56.5, 57.8, 64.9, 75.2, 85.3, 101.1, 113.0], "energy_meV_per_formula_unit": [0.0, 15.6, 34.4, 34.4, 21.2, 10.9, 8.6, 13.2, 27.8, 47.0, 54.1, 36.1, 17.3], "largest_force_left_eV_per_A": 0.08}}, "top": {"r²SCAN+rVV10": {"a_b_c_A": [5.182, 5.006, 5.033], "angles_deg": [87.0, 87.3, 87.2], "volume_per_cation_site_A3": 32.53, "by_element": {"Sc": {"coordination": 6.1, "bond_A": 2.117, "bader_charge_e": 2.11}, "Hf": {"coordination": 6.4, "bond_A": 2.103, "bader_charge_e": 2.72}, "O": {"coordination": 3.3, "bond_A": 2.106, "bader_charge_e": -1.36}}, "mean_anion_shifts_from_fluorite_A": {"tetragonal_along_a": 0.293, "polar_along_c": -0.15, "antipolar_along_c": 0.14}, "mean_stress_in_the_plane_GPa": -10.1}, "gap_eV": {"r²SCAN+rVV10": 4.24, "HSE06": 5.38}}}, "across the cation planes": {"motion": "The threefold oxygens go on through a plane of cations, by the Pbcm structure. That moves charge the opposite way to the other two routes.", "barrier_meV_per_formula_unit": {"r²SCAN+rVV10": 135.5, "r²SCAN": 149.5, "PBEsol": 135.9, "LDA": 130.8, "HSE06": 159.8}, "polarisation_uC_per_cm2": {"r²SCAN+rVV10": 66.9, "r²SCAN": 68.6, "PBEsol": 67.3, "LDA": 67.5}, "steepest_slope_as_a_field_there_and_back_MV_per_cm": {"r²SCAN+rVV10": [18.7, 18.7], "r²SCAN": [18.8, 19.8], "PBEsol": [18.3, 19.3], "LDA": [18.3, 19.6]}, "reversed_state's_energy_meV_per_formula_unit": {"r²SCAN+rVV10": 9.8, "r²SCAN": 9.3, "PBEsol": 9.7, "LDA": 10.0}, "r²SCAN+rVV10": {"polarisation_normal_to_the_film_uC_per_cm2": 40.3, "anions'_mean_travel_against_the_cations_A": 0.672, "effective_charge_of_an_anion_over_that_travel_e": -2.02, "images": {"charge_switched_uC_per_cm2": [0.0, 7.4, 23.8, 42.5, 66.1, 77.6, 92.7, 105.5, 115.7, 127.0, 133.9], "energy_meV_per_formula_unit": [0.0, 8.2, 60.3, 118.8, 133.9, 135.8, 120.0, 79.5, 42.4, 14.8, 9.8], "largest_force_left_eV_per_A": 0.07}}, "top": {"r²SCAN+rVV10": {"a_b_c_A": [5.141, 4.931, 4.972], "angles_deg": [88.5, 88.4, 88.4], "volume_per_cation_site_A3": 31.48, "by_element": {"Sc": {"coordination": 5.9, "bond_A": 2.108, "bader_charge_e": 2.1}, "Hf": {"coordination": 6.4, "bond_A": 2.105, "bader_charge_e": 2.71}, "O": {"coordination": 3.2, "bond_A": 2.099, "bader_charge_e": -1.36}}, "mean_anion_shifts_from_fluorite_A": {"tetragonal_along_a": 0.385, "polar_along_c": 0.665, "antipolar_along_c": 0.659}, "mean_stress_in_the_plane_GPa": -10.2}, "gap_eV": {"r²SCAN+rVV10": 3.55, "HSE06": 4.71}}}}, "easiest_uniform_route": {"r²SCAN+rVV10": "by the tetragonal structure", "r²SCAN": "by the tetragonal structure", "PBEsol": "by the tetragonal structure", "LDA": "by the tetragonal structure", "HSE06": "by the tetragonal structure"}, "lowest_free_path_found": {"search": "PET-MAD relaxed 14 paths, towards 3 reversed states. The one that was kept, by its r²SCAN+rVV10 top, began as the route by the tetragonal structure, taken as a moving front. It has 2 high summits in PET-MAD, of which r²SCAN+rVV10 refined 1.", "barrier_meV_per_formula_unit": {"r²SCAN+rVV10": 24.0, "PBEsol": 20.5, "LDA": 18.5, "HSE06": 14.1}, "PET-MAD": {"deepest_well_on_the_way_under_both_polar_states_meV_per_formula_unit": 25}, "r²SCAN+rVV10": {"barrier_eV_per_cell": 0.77, "barrier_over_the_lowest_uniform_one": 0.62, "rows_of_oxygen_at_the_top": {"under a fifth of the way": 3, "on their way": 5, "over four fifths of the way": 0}}, "top": {"r²SCAN+rVV10": {"a_b_c_A": [5.138, 5.009, 5.055], "angles_deg": [86.7, 87.5, 87.6], "volume_per_cation_site_A3": 32.42, "by_element": {"Sc": {"coordination": 6.2, "bond_A": 2.127, "bader_charge_e": 2.12}, "Hf": {"coordination": 6.6, "bond_A": 2.111, "bader_charge_e": 2.72}, "O": {"coordination": 3.4, "bond_A": 2.113, "bader_charge_e": -1.36}}, "mean_anion_shifts_from_fluorite_A": {"tetragonal_along_a": 0.286, "polar_along_c": 0.179, "antipolar_along_c": 0.14}, "mean_stress_in_the_plane_GPa": -9.4}, "gap_eV": {"r²SCAN+rVV10": 4.35, "HSE06": 5.5}}}, "changes": {"from": "HfO2 with Sc on 6.25% of the cation sites and compensating vacancies on 1.56% of the O sites, as a (111) film at 0% biaxial strain", "the barrier to uniform reversal by the tetragonal structure, in meV per formula unit": {"r²SCAN+rVV10": -28.8, "r²SCAN": -33.1, "PBEsol": -29.0, "LDA": -25.2, "HSE06": -39.1, "methods_agree_on_the_sign": "yes"}, "the barrier to uniform reversal with the layers changing roles, in meV per formula unit": {"r²SCAN+rVV10": -16.0, "r²SCAN": -19.8, "PBEsol": -15.8, "HSE06": -25.3, "methods_agree_on_the_sign": "yes"}, "the barrier to uniform reversal across the cation planes, in meV per formula unit": {"r²SCAN+rVV10": -32.9, "r²SCAN": -29.1, "PBEsol": -31.7, "LDA": -36.7, "HSE06": -33.5, "methods_agree_on_the_sign": "yes"}, "the barrier on the lowest free path found, in meV per formula unit": {"r²SCAN+rVV10": -20.1, "PBEsol": -19.2, "LDA": -24.3, "HSE06": -26.1, "methods_agree_on_the_sign": "yes among these, but there is no value in r²SCAN", "note": "The two paths lead to different reversed states, by different routes, which the methods can rank differently."}, "the polarisation that reverses by the tetragonal structure, in μC/cm²": {"r²SCAN+rVV10": 4.3, "r²SCAN": 4.2, "PBEsol": 4.0, "LDA": 3.8, "methods_agree_on_the_sign": "yes"}, "the polarisation that reverses across the cation planes, in μC/cm²": {"r²SCAN+rVV10": -0.6, "r²SCAN": 0.1, "PBEsol": 0.1, "LDA": 0.5, "methods_agree_on_the_sign": "no"}}, "r²SCAN+rVV10_structure_at_the_top_by_the_tetragonal_structure": {"cell_A": [[10.362, 0.268, 0.275], [0.227, 10.004, 0.275], [0.227, 0.268, 10.083]], "fractional_positions": {"Sc": "0.0129 0.9959 0.0088; 0.2369 0.5204 0.2787", "Hf": "0.0048 0.9988 0.5070; 0.9877 0.2369 0.2492; 0.9900 0.2459 0.7558; 0.0161 0.5000 0.0088; 0.0018 0.4962 0.5069; 0.9879 0.7368 0.2511; 0.9907 0.7473 0.7570; 0.2445 0.0107 0.2648; 0.2425 0.0114 0.7578; 0.2433 0.2374 0.0014; 0.2615 0.2547 0.5151; 0.2439 0.5180 0.7598; 0.2542 0.7522 0.0215; 0.2632 0.7543 0.5154; 0.5048 0.0012 0.0100; 0.5043 0.9947 0.5107; 0.4987 0.2372 0.2648; 0.4905 0.2475 0.7607; 0.5087 0.5072 0.0030; 0.5020 0.4992 0.5060; 0.4880 0.7402 0.2530; 0.4913 0.7466 0.7566; 0.7449 0.0038 0.2586; 0.7455 0.0136 0.7632; 0.7636 0.2460 0.0105; 0.7644 0.2485 0.5118; 0.7410 0.5086 0.2640; 0.7450 0.5132 0.7592; 0.7640 0.7480 0.0089; 0.7652 0.7543 0.5159", "O": "0.1374 0.1184 0.1328; 0.1025 0.1365 0.3835; 0.1411 0.1406 0.6336; 0.1120 0.1435 0.8846; 0.1117 0.3678 0.1498; 0.1582 0.3924 0.4141; 0.0874 0.3988 0.6655; 0.1685 0.3975 0.9051; 0.1358 0.6226 0.1353; 0.1020 0.6376 0.3900; 0.1429 0.6439 0.6380; 0.1075 0.6405 0.8885; 0.0966 0.8737 0.1569; 0.1655 0.8965 0.4138; 0.0918 0.8977 0.6648; 0.1701 0.8946 0.9075; 0.3845 0.1450 0.1373; 0.3543 0.1181 0.3886; 0.3972 0.1238 0.6366; 0.3568 0.1113 0.8846; 0.4066 0.3660 0.3981; 0.3390 0.3664 0.6605; 0.4124 0.3526 0.9360; 0.3874 0.6112 0.1384; 0.3531 0.6230 0.3903; 0.3954 0.6219 0.6368; 0.3567 0.6182 0.8858; 0.3419 0.8693 0.1559; 0.4171 0.8614 0.4061; 0.3458 0.8699 0.6534; 0.4215 0.8548 0.9155; 0.6409 0.1364 0.1375; 0.6071 0.1306 0.3906; 0.6430 0.1439 0.6404; 0.6059 0.1395 0.8897; 0.5667 0.3954 0.1633; 0.6563 0.3847 0.4082; 0.5848 0.4001 0.6662; 0.6668 0.3954 0.9108; 0.6395 0.6354 0.1356; 0.6008 0.6313 0.3858; 0.6431 0.6406 0.6361; 0.6120 0.6430 0.8859; 0.5856 0.8959 0.1643; 0.6636 0.8891 0.4095; 0.5942 0.8950 0.6623; 0.6650 0.8979 0.9132; 0.8913 0.1087 0.1379; 0.8531 0.1122 0.3888; 0.8954 0.1211 0.6367; 0.8567 0.1183 0.8835; 0.8295 0.3539 0.1637; 0.9140 0.3588 0.4028; 0.8395 0.3673 0.6530; 0.9218 0.3552 0.9167; 0.8914 0.6055 0.1378; 0.8489 0.6141 0.3889; 0.8956 0.6217 0.6373; 0.8592 0.6122 0.8859; 0.8321 0.8491 0.1642; 0.9200 0.8570 0.4075; 0.8429 0.8692 0.6552; 0.9158 0.8559 0.9118"}}, "notes_on_the_results": {"doubts": ["In r²SCAN no saddle was found near the free path's top, so it has no value there.", "In PET-MAD the free path passes through a structure 25 meV per formula unit below both polar states. The barrier that is given counts from the start, and the climb out of that structure is larger.", "On the free path HSE06 has only a point at the r²SCAN+rVV10 top, and is much lower there. Its own top may lie elsewhere on that path and be higher."]}, "run_times": ["tighter r²SCAN+rVV10 relaxations of the phases in our DFT code, 6 runs (95 atoms): 56 to 164 s each on 8 vCPUs (AMD EPYC 9755, Intel Xeon).", "one route's r²SCAN+rVV10 relaxations and elastic bands in our DFT code, with starts and steps from PET-MAD, 4 runs (95 atoms): 686 to 2,265 s each on 8 vCPUs (AMD EPYC 9755).", "a search for paths with PET-MAD, and its r²SCAN+rVV10 saddles in our DFT code, 2 runs (95 atoms): 1,375 to 2,156 s each on 16 vCPUs (AMD EPYC 9755).", "r²SCAN+rVV10 single points in our DFT code, with a search for lower electronic states and Bader charges (95 atoms): 2,278 s on 8 vCPUs (AMD EPYC 9755).", "the phases, bands and saddle relaxed again in r²SCAN, in our DFT code, with steps from PET-MAD (95 atoms): 2,399 s on 8 vCPUs (AMD EPYC 9755).", "tighter r²SCAN relaxations of the phases in our DFT code (95 atoms): 293 s on 8 vCPUs (AMD EPYC 9755).", "r²SCAN single points in our DFT code, with a search for lower electronic states (95 atoms): 866 s on 8 vCPUs (AMD EPYC 9755).", "the phases, bands and saddle relaxed again in PBEsol, in our DFT code, with steps from PET-MAD (95 atoms): 1,349 s on 8 vCPUs (AMD EPYC 9755).", "tighter PBEsol relaxations of the phases in our DFT code (95 atoms): 224 s on 8 vCPUs (AMD EPYC 9755).", "PBEsol single points in our DFT code, with a search for lower electronic states (95 atoms): 241 s on 8 vCPUs (AMD EPYC 9755).", "the phases, bands and saddle relaxed again in LDA, in our DFT code, with steps from PET-MAD (95 atoms): 1,874 s on 8 vCPUs (AMD EPYC 9755).", "tighter LDA relaxations of the phases in our DFT code (95 atoms): 209 s on 8 vCPUs (AMD EPYC 9755).", "LDA single points in our DFT code, with a search for lower electronic states (95 atoms): 190 s on 8 vCPUs (AMD EPYC 9755).", "HSE06 single points in our DFT code, with a search for lower electronic states, 2 runs (95 atoms): 56 to 77 s each on one H100.", "r²SCAN+rVV10 single points in our DFT code, with a search for lower electronic states and Berry phases (95 atoms): 2,550 s on 8 vCPUs (AMD EPYC 9755).", "r²SCAN single points in our DFT code, with a search for lower electronic states and Berry phases (95 atoms): 2,544 s on 8 vCPUs (AMD EPYC 9755).", "PBEsol single points in our DFT code, with a search for lower electronic states and Berry phases (95 atoms): 705 s on 8 vCPUs (AMD EPYC 9755).", "LDA single points in our DFT code, with a search for lower electronic states and Berry phases (95 atoms): 821 s on 8 vCPUs (AMD EPYC 9755)."]}